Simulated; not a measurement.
{"material": "amorphous La₀.₆Hf₀.₄O₁.₇ on 4H-SiC", "family": "amorphous insulators on GaN and silicon carbide", "design": {"channel": "4H-SiC", "host": "La", "guest": "Hf", "share": 0.4, "nitrogen": 0}, "what": "band alignment of amorphous La₀.₆Hf₀.₄O₁.₇ on 4H-SiC(0001)", "method": "The line-up is the mean of 10 stacks in r²SCAN, and the insulator's edges are the median of 6 vibrating cells in dielectric-dependent PBE0. All were quenched with the learned potential PET-MAD. The channel's edges are HSE06's, with spin–orbit coupling. The code is our DFT code, but for the channel's lattice and spin–orbit shift and the permittivity, which are VASP's. The interfaces are abrupt, with no interlayer. A stack has a gap if r²SCAN gives it over 0.3 eV at its one k-point. The others are averaged in, and the barriers are unsound if they are the majority. The optical permittivity is from r²SCAN in VASP.", "check_against_measurements": {"summary": "Barriers for holes were compared with 18 photoemission values from three groups, mostly of simple oxides on GaN. A change of insulator within one group's values was 0.63 eV off, against 1.03 eV for predicting no change, but among the metal oxides alone it was hardly better than predicting no change. Barriers for electrons failed the same check (1.6 eV off, no better than no change), and oxynitrides, the interface's own dipole and the other properties are unchecked.", "properties": {"barrier for holes": {"bar": "missed, with an error in a change of 0.63 eV, where 0.5 was allowed and predicting no change gives 1.03", "least_change_taken_as_resolved": "0.65 eV"}}, "failed": {"barrier for electrons": "an error in a change of 1.63 eV, against a bar of 0.50 and 1.60 for predicting no change"}}, "known_limit": "Against 12 measured cases on GaN and SiC, ten of this method's conduction edges were within about 0.8 eV, as often high as low. MgO's was about 3 eV too low, and that of an oxide of Al and Ti 1.5 eV too high. So a change in the barrier for electrons between insulators was no better than predicting none.", "caveats": ["By our own rule, a cell is partly crystallised if its cations' strongest Bragg peak is over half a perfect crystal's. Glassy ones have 0.15 to 0.4 of it, and some lie between.", "The hybrid's gaps of these glasses can miss those of real films by about 2 eV either way. Silica's is 9.9 eV against a measured 8.9 (Afanas'ev and Stesmans, 2000), and MgO's barriers on GaN are 2.3 eV for holes and 0.1 for electrons, against a measured 1.2 and 2.8 (Supardan and colleagues, 2019)."], "percent_of_stacks_with_a_gap": 100.0, "channel_gap_ev": 3.137, "values": {"electron_barrier_ev": 0.46, "hole_barrier_ev": 2.071, "insulator_gap_ev": 5.668, "density_g_cm3": 7.207, "optical_permittivity": 4.134}, "standard_errors_of_sampling": {"electron_barrier_ev": 0.186, "hole_barrier_ev": 0.183, "insulator_gap_ev": 0.035, "density_g_cm3": 0.036, "optical_permittivity": 0.012}, "partly_crystallised_but_counted_with_the_rest": {"stacks": "1 of 10", "cells_of_the_glass": "1 of 6"}, "definitions": "The barrier for holes is the channel's valence edge less the insulator's, and that for electrons is the insulator's conduction edge less the channel's. By our own rule, the glass's valence edge passes over one filled level for every 20 anions, which in oxides usually puts it 0.2 to 0.7 eV under the highest, and with nitrogen can put it further. Its conduction edge passes over up to as many empty levels that are spread over fewer than ten atoms.", "run_times": ["r²SCAN and HSE06 on the channel's crystal in our DFT code (8 atoms): 8 s on 16 vCPUs (Intel Xeon).", "melt, quench and vibrations of the glass with PET-MAD, 6 runs (100 atoms): 1,805 to 3,463 s each on 4 vCPUs (AMD EPYC).", "r²SCAN relaxation of the glass in our DFT code, 6 runs (100 atoms): 272 to 474 s each on 16 vCPUs (AMD EPYC, Intel Xeon).", "levels of the glass in our DFT code, once with HSE06 and twice with dielectric-dependent PBE0, 6 runs (100 atoms): 453 to 999 s each on 16 vCPUs (AMD EPYC, Intel Xeon).", "melt and quench of the insulator on the channel with PET-MAD, 10 runs (269 atoms): 678 to 1,747 s each on 16 vCPUs (AMD EPYC, Intel Xeon).", "r²SCAN relaxation of the stack in our DFT code, 10 runs (365 atoms): 218 to 701 s each on 16 vCPUs (AMD EPYC, Intel Xeon)."]}